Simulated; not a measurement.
{"reaction": "Hf(OMe)4(C2H4) → Hf(OMe)4 + C2H4", "what": "Loss of C2H4 from (ethylene)tetramethoxohafnium as a neutral molecule, in the gas", "ligands": {"OMe": "methoxo", "C2H4": "ethylene"}, "about": "Each species is calculated as one uncharged molecule in vacuum, in its lowest form found, whatever its form in a real solid, liquid or vapour. Molecules are chosen to fill series, and some have never been made.", "series": ["Loss of C2H4 from M(OMe)4(C2H4) as a neutral molecule, in the gas", "Loss of L from Hf(OMe)4L as a neutral molecule, in the gas", "Loss of C2H4 from Hf(C2H4)Z4 as a neutral molecule, in the gas"], "method": {"program": "The DFT code, in Gaussian basis sets, with all electrons and scalar relativity (X2C).", "structures": "Shapes, conformers and spins were searched with the learned potential OrbMol-v2. The lowest few of each spin were then relaxed in PBE0-D3(BJ), which also gave the harmonic vibrations. That used x2c-TZVPPall on C and H, and the energies' basis on other atoms.", "energies": "Single points on those structures, each with a search for lower electronic states, in x2c-TZVPPall (quadruple zeta from K on) with added diffuse functions, and with no counterpoise correction. Open shells are unrestricted, and so is a singlet where that lowers it. Each species has the spin that is lowest in ωB97M-V, which is the main method. ωB97M(2) is a double hybrid.", "CCSD(T)": "On restricted Hartree–Fock orbitals, in x2c-TZVPPall, plus MP2's change on going to x2c-QZVPPall with added diffuse functions. Hf to Hg instead have cc-pwCVTZ-PP and cc-pwCVQZ-PP, with core potentials. The valence is correlated, with any shells just under it, and the rest is frozen. It isn't extrapolated to a complete basis.", "thermal_terms": "An ideal gas at 1 bar, of rigid rotors with PBE0-D3(BJ)'s unscaled harmonic vibrations. The entropy of modes under about 100 cm⁻¹ is damped by Grimme's formula. Only one conformer counts, so entropies and free energies of floppy molecules are rough. All the methods share these terms, and the spin–orbit shift.", "charges_and_bond_orders": "Intrinsic charges and spin populations come from the DFT code's own form of intrinsic atomic orbitals, and bond orders are Wiberg–Mayer indices in similar orbitals.", "spin_orbit_coupling": "Its shift is that of self-consistent two-component PBE0, in a triple-zeta basis with spin–orbit core potentials on heavy atoms. A light degenerate radical has its first-order lowering instead, and a free F, Cl or Br atom has its hydride's shift plus that lowering (an atom's from the DFT code's built-in PBE atom)."}, "check_against_measurements": "This reaction counts as unchecked, as the check had too few cases like it. On 25 measured binding enthalpies of neutral ligands (mostly CO on transition metals, and amines and ethers on group 13), ωB97M-V is off by a mean of 13 kJ/mol (12%), and misses the marks that were set beforehand.", "check_of_the_search": "Of 139 random reactions that were searched again, with 2.5 times the effort and other random starts, 0 of 263 species and 2 of 32 saddles came out over 4 kJ/mol lower. The largest fall in a barrier was 41 kJ/mol (13%). The reaction enthalpies moved by a mean of 0.1 kJ/mol (0.04%). That leaves out 1 whose repeat hadn't ended.", "products_less_reactants": {"enthalpy_at_298_K_kJ_per_mol": {"ωB97M-V": 11.5, "PBE0-D3(BJ)": 10.9, "r²SCAN-D4": 10.8, "ωB97M(2)": 9.6, "CCSD(T)": 10.3}, "agreement": "The 5 values agree on its sign. They span 2 kJ/mol, or 16% of ωB97M-V's.", "its_parts_kJ_per_mol": {"ωB97M-V electronic energy": 16.3, "spin–orbit shift": 0.0, "PBE0-D3(BJ) zero-point energy": -2.3, "heating to 298 K": -2.4}, "PBE0-D3(BJ)_entropy_at_298_K_J_per_mol_K": 104, "ωB97M-V_Gibbs_energy_at_1_bar_kJ_per_mol": {"298 K": -19, "500 K": -44, "700 K": -68}, "D3(BJ)_dispersion's_part_of_PBE0's_value_kJ_per_mol": 15.2}, "the_broken_bond_in_PBE0-D3(BJ)": {"ligand": "C2H4", "binds": "not bonded to the centre", "distances_Å": {"Hf–C": [3.585, 3.591]}, "sum_of_those_bonds'_orders": 0.04, "ligand's_intrinsic_charge_e": 0.02, "ligand's_Bader_charge_e": 0.01, "electronic_energy_to_part_the_unrelaxed_fragments_kJ_per_mol": 18, "their_relaxation_afterwards_kJ_per_mol": {"the rest": -2, "the ligand": 0}}, "ceilings_on_the_rate": {"method": "A rough ceiling, as no path was searched: the equilibrium constant, times the rate at which the two products would rejoin if every collision of hard spheres 5 Å across did so, and at most kT/h. A barrier to rejoining, a change of spin or the need to line up makes the real rate lower, perhaps by powers of ten. It's the forward rate alone, in the high-pressure limit, so a small molecule at a reactor's pressure can be far slower, and a surface far faster. The rates aren't checked against measurements, and an error of 10 kJ/mol changes one 8-fold at 300 °C. The methods share their entropies, whose error can be tenfold too, and isn't in the spread.", "200 °C": "In every method it's at the cap that kT/h sets, 10^13.0 per s, so the energies don't limit it.", "300 °C": "In every method it's at the cap that kT/h sets, 10^13.1 per s, so the energies don't limit it.", "400 °C": "In every method it's at the cap that kT/h sets, 10^13.1 per s, so the energies don't limit it."}, "species": [{"species": "Hf(OMe)4(C2H4)", "name": "(ethylene)tetramethoxohafnium", "formula": "C6H16HfO4", "spin": "singlet", "starts_relaxed": {"by the learned potential": 56, "by DFT, until clearly higher": 4}, "in_PBE0-D3(BJ)": {"bonds_to_the_centre": [{"ligand": "OMe", "count": 4, "distances_Å": {"Hf–O": 1.913}, "bond_order": 0.98, "relaxed_force_constant_N_per_m": 409, "ligand's_intrinsic_charge_e": -0.38}, {"ligand": "C2H4", "count": 1, "binds": "not bonded to the centre", "distances_Å": {"Hf–C": [3.585, 3.591]}, "sum_of_those_bonds'_orders": 0.04, "ligand's_intrinsic_charge_e": 0.02}], "angles_degrees": {"O–Hf–O": [107, 112]}, "centre's_charge_e": {"intrinsic": 1.57, "Bader": 2.69}, "dipole_moment_D": 0.53, "highest_filled_level_eV": -7.42, "orbital_gap_eV": 7.19, "zero_point_energy_kJ_per_mol": 569.7, "entropy_at_298_K_J_per_mol_K": 646, "strongest_harmonic_infrared_bands_[cm⁻¹,km/mol]": [[485, 184], [1231, 1944], [2996, 500], [3055, 138], [3064, 216]], "atoms_Å": "Hf 0.000 0.000 0.000; C 3.138 -0.889 -0.467; O 1.824 -0.505 -0.281; H 3.235 -1.980 -0.431; H 3.511 -0.548 -1.439; H 3.783 -0.466 0.311; C -1.040 1.749 -2.598; O -0.554 1.009 -1.537; H -1.039 1.160 -3.521; H -2.070 2.079 -2.410; H -0.428 2.642 -2.767; C -0.179 1.832 2.737; O -0.056 1.058 1.599; H -0.627 1.258 3.555; H 0.800 2.192 3.072; H -0.813 2.707 2.550; C -1.840 -2.715 0.334; O -1.013 -1.618 0.186; H -2.670 -2.681 -0.381; H -2.266 -2.752 1.343; H -1.288 -3.646 0.165; C -3.560 0.474 0.021; C -3.156 1.578 0.629; H -4.027 -0.337 0.566; H -3.430 0.333 -1.046; H -2.681 2.386 0.085; H -3.278 1.714 1.697"}}, {"species": "Hf(OMe)4", "name": "tetramethoxohafnium", "formula": "C4H12HfO4", "spin": "singlet", "starts_relaxed": {"by the learned potential": 32, "by DFT, until clearly higher": 1}, "in_PBE0-D3(BJ)": {"bonds_to_the_centre": [{"ligand": "OMe", "count": 4, "distances_Å": {"Hf–O": 1.915}, "bond_order": 0.96, "relaxed_force_constant_N_per_m": 408, "ligand's_intrinsic_charge_e": -0.39}], "angles_degrees": {"O–Hf–O": [109, 110]}, "centre's_charge_e": {"intrinsic": 1.58, "Bader": 2.69}, "dipole_moment_D": 0.06, "highest_filled_level_eV": -7.51, "orbital_gap_eV": 7.24, "zero_point_energy_kJ_per_mol": 433.2, "entropy_at_298_K_J_per_mol_K": 530, "strongest_harmonic_infrared_bands_[cm⁻¹,km/mol]": [[210, 117], [489, 280], [1229, 2054], [3002, 508], [3067, 325]], "atoms_Å": "Hf 0.000 0.000 0.000; C -1.729 -0.359 2.786; O -1.004 -0.218 1.616; H -2.666 -0.895 2.602; H -1.158 -0.920 3.533; H -1.976 0.620 3.212; C -1.537 -1.519 -2.493; O -0.899 -0.893 -1.437; H -1.780 -0.801 -3.283; H -0.901 -2.298 -2.926; H -2.470 -1.989 -2.163; C 3.018 -1.276 0.395; O 1.749 -0.748 0.228; H 3.200 -2.086 -0.318; H 3.142 -1.680 1.406; H 3.783 -0.508 0.240; C 0.259 3.214 -0.699; O 0.148 1.866 -0.403; H 1.310 3.503 -0.807; H -0.257 3.451 -1.635; H -0.182 3.825 0.096"}}, {"species": "C2H4", "name": "ethylene", "formula": "C2H4", "smiles": "C=C", "spin": "singlet"}], "notes_on_the_results": {"remarks": ["In the lowest form found, C2H4 is only loosely held, over 1.3 times the sum of the covalent radii from the centre."]}, "run_times": ["search over shapes, conformers and spins, with the learned potential OrbMol-v2, 3 runs (6 to 27 atoms): 14 to 370 s each on 4 vCPUs (AMD EPYC).", "PBE0-D3(BJ) relaxations and vibrations, in the DFT code (27 atoms): 441 s on 16 vCPUs (AMD EPYC).", "single points in four functionals, with PBE0's charges and bond orders, in the DFT code (27 atoms): 114 s on 16 vCPUs (AMD EPYC).", "PBE0-D3(BJ) relaxations and vibrations, in the DFT code (21 atoms): 184 s on 8 vCPUs (AMD EPYC).", "single points in four functionals, with PBE0's charges and bond orders, in the DFT code (21 atoms): 114 s on 8 vCPUs (AMD EPYC).", "PBE0-D3(BJ) relaxations and vibrations, in the DFT code (6 atoms): 10 s on 4 vCPUs (AMD EPYC).", "single points in four functionals, with PBE0's charges and bond orders, in the DFT code (6 atoms): 17 s on 4 vCPUs (AMD EPYC).", "PBE0 single points without and with spin–orbit coupling, in the DFT code, 2 runs (21 to 27 atoms): 9 to 14 s each on 8 vCPUs (AMD EPYC).", "CCSD(T) in a triple-zeta basis, and MP2 in a quadruple-zeta one, in the DFT code (27 atoms): 53 s on one H200.", "CCSD(T) in a triple-zeta basis, and MP2 in a quadruple-zeta one, in the DFT code (21 atoms): 528 s on 32 vCPUs (AMD EPYC).", "PBE0 single points without and with spin–orbit coupling, in the DFT code (6 atoms): 3 s on 4 vCPUs (AMD EPYC).", "CCSD(T) in a triple-zeta basis, and MP2 in a quadruple-zeta one, in the DFT code (6 atoms): 5 s on 4 vCPUs (AMD EPYC).", "PBE0-D3(BJ) single points of the two unrelaxed fragments, in the DFT code (21 atoms): 11 s on 8 vCPUs (AMD EPYC)."]}